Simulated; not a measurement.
{"formula": "Co25Ni4", "space_group": "I-43m", "property": "relaxed structure and formation energy", "method": {"name": "r²SCAN", "program": "dft", "known_error": "On magnetic metals in our tests, it missed measured formation enthalpies by 0.08 eV per atom and volumes by 2% on average. Its competing phases and elements may have used any of our builds. Put on one zero, their energies agreed within 0.13 meV per atom in nine of ten, but about one magnetic run in fifty ended in another state."}, "notes": ["A learned potential took the relaxation's first steps, and DFT finished it. No distortion of lower symmetry was looked for, except any that an order of spins or orbitals brings, so the crystal may be unstable against one.", "The hull is built from a list of measured and predicted phases of these elements, in the same method. Most of those were relaxed by a learned potential and then loosely by DFT, which in a few left the potential's cell as it was.", "In our tests the cohesive energies of 22 transition metals missed by 0.4 eV per atom on average, and a compound carries its elements' errors in proportion.", "The states at the Fermi level are averaged over about 0.1 eV.", "A label such as Co1 counts that element's sites, in the structure's order.", "The formation energy is relative to ferromagnetic fcc Co (lower in r²SCAN than its usual form) and ferromagnetic fcc Ni.", "Our list of phases has no other structure of this formula, so none was compared.", "r²SCAN puts the magnetic metals Cr, Fe and Co too low in energy beside many of their compounds, so one that has been made can seem unstable, most of all where that element is among its competing phases. In our tests, the formation energies of CoSb, Co₂P, Zr₂Co, HfCo₂, FeGe, FeSi and Cr₃Si lay about 0.1 to 0.2 eV per atom above measured ones, but those of Pt's alloys with Cr or Fe (CrPt₃, FePt, FePt₃ and Fe₃Pt) lay about as far below.", "r²SCAN can give a metal moments that are too large, or that the real one lacks, and can choose the wrong order."], "values": {"formation_energy_eV_per_atom": 0.06, "energy_above_hull_meV_per_atom": 72, "cohesive_energy_eV_per_atom": 4.66, "band_gap_eV": 0.0, "states_at_fermi_level_per_eV_per_atom": 0.96, "unenhanced_sommerfeld_coefficient_mJ_per_K2_per_mol_of_atoms": 2.26, "density_g_per_cm3": 9.01, "volume_Å3_per_atom": 10.85, "magnetic_order": "ferromagnetic", "kind_of_order_is_decided_in_this_method": true, "net_moment_μB_per_formula_unit": 48.05, "dimensions_of_bonding": 3, "is_polar": false, "nearest_neighbours_Å": {"Co–Co": 2.22, "Co–Ni": 2.46}, "neighbours": {"Co1": "4 Ni at 2.63 Å and 12 Co at 2.66 Å", "Co2": "9 Co at 2.22 to 2.66 Å and 3 Ni (2 at 2.58 and 1 at 2.82 Å) [distorted icosahedron]", "Co3": "11 Co at 2.29 to 2.58 Å and 2 Ni at 2.46 and 2.88 Å", "Ni": "16 Co at 2.46 to 2.88 Å"}, "lowest_mixture_of_other_formulas": [{"formula": "Co3Ni", "space_group": "P6_3/mmc", "share_of_atoms": 0.552, "formation_energy_eV_per_atom": -0.021, "structure_is_from": "the Materials Project"}, {"formula": "Co", "share_of_atoms": 0.448}], "energy_above_that_mixture_meV_per_atom": 72}, "structure": {"cell": {"a": 8.57}, "sites": [["Co", "2a", 0, 0, 0], ["Co", "24g", 0.0915, 0.0915, 0.2823], ["Co", "24g", 0.141, 0.141, 0.5399], ["Ni", "8c", 0.3228, 0.3228, 0.3228]], "relaxed_in": "r²SCAN", "before_relaxation": {"source": "a calculated one from the Open Quantum Materials Database", "space_group": "I-43m", "cell": {"a": 8.566}, "sites": [["Co", "2a", 0, 0, 0], ["Co", "24g", 0.0917, 0.0917, 0.2829], ["Co", "24g", 0.141, 0.141, 0.5418], ["Ni", "8c", 0.3242, 0.3242, 0.3242]]}}, "run_times": {"relaxation_and_ground_state": ["The learned potential PET-OMat, first guess at the structure, which DFT may not use (29 atoms): 8 s on 4 vCPUs (Intel Xeon).", "r²SCAN single point, 2 runs (29 atoms, spin-polarised): 42 s (3×3×3 k-mesh) and 3.0 min (7×7×7 k-mesh) on 4 vCPUs.", "r²SCAN relaxation (29 atoms, 5×5×5 k-mesh, spin-polarised, 4 steps): 2.8 min on 4 vCPUs (AMD EPYC).", "r²SCAN single point, 11 runs (light settings): from 58 s (29 atoms, 6×6×6 k-mesh) to 11 min (29 atoms, 6×6×6 k-mesh, spin-polarised) on 4 vCPUs, summing to 33 min.", "r²SCAN single point, 2 runs (spin-polarised): 35 s (58 atoms, 108 k-points, light settings) and 47 s (29 atoms, 7×7×7 k-mesh) on 16 vCPUs (AMD EPYC).", "r²SCAN single point (58 atoms, 108 k-points, spin-polarised, light settings): 5 s on one H100 GPU.", "r²SCAN single point (29 atoms, 6×6×6 k-mesh, spin-polarised, light settings): 7.1 min on 4 vCPUs (Intel Xeon 6975P-C).", "r²SCAN relaxation (29 atoms, 5×5×5 k-mesh, spin-polarised, 4 steps): 3.3 min on 16 vCPUs (AMD EPYC).", "r²SCAN relaxation, 2 runs (29 atoms, spin-polarised): 7 s (7×7×7 k-mesh, 5 steps) and 14 s (5×5×5 k-mesh, 10 steps) on one H100 GPU.", "r²SCAN single point with band energies (29 atoms, 7×7×7 k-mesh, bands at 47 k-points, spin-polarised): 16 min on 4 vCPUs (AMD EPYC 7R32).", "Together these used 5.4 vCPU-hours and 26 s of an H100."]}}